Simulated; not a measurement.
{"formula": "Sc2In3", "space_group": "P4/m", "property": "Bader charges", "method": {"name": "r²SCAN, with Bader's analysis of the density", "program": "our DFT code", "known_error": "In our tests on over 100 crystals, our DFT code's and VASP's mean charges of an element differed by 0.01 e in the median, and by about 0.3 e at most, in perchlorates, where our DFT code's match a calculation with all the electrons."}, "notes": ["Sites are numbered by element in the order of the structure's list, and are given only where an element's atoms differ by 0.05 e or more.", "A Bader charge is not an oxidation state: in a salt it's usually smaller, and in an alloy it also counts how the atoms share the space.", "Our own script averages the atoms' charges, and gives any maximum of the density on a bond between two like atoms of a non-metal or metalloid to those atoms.", "Electrons between the atoms, as in an electride, count as an atom's unless the density has a maximum there."], "caution": "The crystal's structure or ground state is in some doubt; see the notes after the results.", "values": {"mean_charges_e": {"Sc": 1.33, "In": -0.89}, "charges_of_unlike_sites_e": {"In1": -0.4, "In2": -1.05, "In3": -0.97}, "mean_basin_volumes_Å3": {"Sc": 13.6, "In": 28.6}}, "structure": {"cell": {"a": 7.149, "c": 4.421}, "sites": [["Sc", "4j", 0.1967, 0.3762, 0], ["In", "1a", 0, 0, 0], ["In", "1d", 0.5, 0.5, 0.5], ["In", "4k", 0.104, 0.6841, 0.5]], "relaxed_in": "r²SCAN", "starting_structure": "a calculated one, made by putting other elements into a structure from the Materials Project or the Crystallography Open Database and relaxing it with the learned potential PET-OMat"}, "ground_state": {"method": "r²SCAN", "program": "our DFT code", "energy_above_hull_meV_per_atom": 19, "magnetic_order": "ferromagnetic", "kind_of_order_is_decided_in_this_method": false}, "notes_on_the_results": {"notes": ["The remaining notes are on the crystal's structure and ground state.", "The magnetic order is undecided, since the lowest states are too close to rank with confidence. DFT often gives a metal weak moments that the real one lacks, so this one's may not be real."]}, "run_times": {"this_property": ["Our DFT code, r²SCAN single point with Bader charges (10 atoms, 400 k-points, spin-polarised): 36 s on 16 vCPUs (AMD EPYC)."]}}